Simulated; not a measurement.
{"formula": "BaSrMgWO6", "space_group": "F-43m", "property": "Seebeck coefficient against doping and temperature", "of": {"carriers": "electrons"}, "method": {"name": "Boltzmann equation at a constant relaxation time, on r²SCAN's bands with spin–orbit coupling", "program": "The DFT code and BoltzTraP2 26.3.1", "known_error": "In our only tests with gaps over 1 eV in r²SCAN, on three oxides and TiCoSb, whose gaps reach 2.2 eV, it fell short of all 14 measured coefficients, typically by a third."}, "notes": ["BoltzTraP2 interpolated the bands from 59 k-points that symmetry leaves distinct, and misses further points near the edges by about 1 meV.", "Each mass is that of one parabolic band with as many electrons and the same conductivity or Seebeck coefficient.", "While one sign of carrier conducts, the coefficient depends on how the relaxation time changes with energy, and not on its length. The second set of values has scattering in proportion to the density of states, which in doped crystals missed measurements by more, nearly always falling short, and sometimes had the wrong sign.", "Doping only moves the Fermi level in the static crystal's bands, which is crude at 10²¹ per cm³. Phonon drag and polarons are left out, and whether the crystal can be so doped or so heated isn't calculated.", "The remaining notes are on the crystal's structure and ground state.", "In a wide-gap oxide of Ti, V, Nb, Ta, Mo or W, the gap in r²SCAN is typically 0 to 15% below the measured edge of absorption, by our tests."], "caution": "Some of these results are doubtful; see the notes after them.", "values": {"net_doping_per_cm3": [1e+18, 1e+19, 1e+20, 1e+21], "seebeck_coefficient_microvolt_per_K": {"300 K": [-662, -464, -271, -110], "600 K": [-755, -556, -359, -172], "900 K": [-795, -597, -399, -204]}, "seebeck_coefficient_with_scattering_by_density_of_states_microvolt_per_K": {"300 K": [-600, -402, -210, -56], "600 K": [-693, -495, -299, -120], "900 K": [-746, -547, -350, -160]}, "conductivity_over_relaxation_time_1e18_per_ohm_m_s": {"300 K": [0.021, 0.21, 2.1, 19], "600 K": [0.018, 0.18, 1.8, 16], "900 K": [0.015, 0.15, 1.5, 14]}, "fermi_level_above_the_conduction_band_bottom_eV": {"300 K": [-0.13, -0.07, -0.01, 0.08], "600 K": [-0.33, -0.21, -0.09, 0.05], "900 K": [-0.55, -0.37, -0.19, 0.01]}, "conductivity_mass_in_electron_masses": {"300 K": [1.3, 1.3, 1.3, 1.5], "600 K": [1.6, 1.6, 1.6, 1.7], "900 K": [1.9, 1.9, 1.9, 2.0]}, "seebeck_mass_in_electron_masses": {"300 K": [3.7, 3.7, 3.7, 4.0], "600 K": [3.8, 3.8, 3.8, 3.7], "900 K": [3.5, 3.5, 3.4, 3.3]}, "highest_power_factor_over_relaxation_time_1e10_W_per_m_K2_s": {"300 K": 23, "600 K": 49, "900 K": 57}, "doping_at_that_power_factor_per_cm3": {"300 K": 7e+20, "600 K": 1e+21, "900 K": 1e+21}, "seebeck_coefficient_at_that_power_factor_microvolt_per_K": {"300 K": -127, "600 K": -172, "900 K": -204}, "gap_of_these_bands_eV": 3.29}, "structure": {"cell": {"a": 8.017}, "sites": [["Ba", "4a", 0, 0, 0], ["Sr", "4b", 0.5, 0.5, 0.5], ["Mg", "4c", 0.25, 0.25, 0.25], ["W", "4d", 0.75, 0.75, 0.75], ["O", "24g", 0.5101, 0.25, 0.25]], "relaxed_in": "r²SCAN", "starting_structure": "a calculated one from the Materials Project"}, "ground_state": {"method": "r²SCAN", "program": "dft", "energy_above_hull_meV_per_atom": 11, "magnetic_order": "none"}, "notes_on_the_results": {"notes": ["The bands have a gap of 3.29 eV, against a gap of 3.32 eV without spin–orbit coupling.", "Within 0.3 eV of their bottom, the conduction bands have minima at X (3 valleys) and at Γ (one valley, 0.12 eV higher). Valleys with a barrier of under 15 meV between them count as one.", "The highest power factor is sought among the dopings of 10¹⁷ to 10²¹ per cm³ that give the coefficient the carriers' own sign, and leave the Fermi level within 0.5 eV of the gap. At 600 and 900 K it is still rising at one of those limits."]}, "run_times": {"this_property": ["r²SCAN+SOC single point with band energies (10 atoms, 4×4×4 k-mesh, bands at 20 k-points): 28 s on 4 vCPUs (Intel Xeon).", "r²SCAN+SOC single point with band energies (10 atoms, 4×4×4 k-mesh, bands at 63 k-points): 24 s on 16 vCPUs (Intel Xeon).", "BoltzTraP2, band interpolation and Boltzmann transport (10 atoms, 24 bands, 59 irreducible k-points): 12 s on 4 vCPUs (AMD EPYC).", "BoltzTraP2, band interpolation and search for valleys (10 atoms, 24 bands, 59 irreducible k-points): 4 s on 4 vCPUs (AMD EPYC).", "Together these used 9.3 vCPU-minutes."]}}